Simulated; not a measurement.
{"material": "amorphous Ta₆₂Ba₁₅Zr₁₃Ge₁₀ oxide", "family": "optical oxide films and glasses", "design": {"base": "Ta", "second": "Ba", "second_percent": 15, "third": "Ge", "third_percent": 10, "fourth": "Zr", "fourth_percent": 13}, "nominal_atomic_percent": {"Ba": 4.75, "Ge": 3.16, "O": 68.35, "Ta": 19.62, "Zr": 4.11}, "method": "One cell of this glass, which learned potentials quenched from the melt and DFT then relaxed. One cell's values scatter about the glass's. Springs kept the hot anions from pairing. So fast a quench leaves more disorder than a real glass has, and the composition may really crystallise or unmix. VASP then calculated the cells in r²SCAN+rVV10 at one k-point, without spin. A cell counts as relaxed if no force is over 0.15 eV/Å. A learned potential proposes how the ions follow a strain or a field, and directions in which it slides are pinned. That can leave one cell's modulus a fifth too high. The moduli are Voigt's averages, an upper bound. Neighbours are counted within 1.32 times the cation's usual distance to its three nearest anions, and their means are over the cations. The mean bond length averages each kind of bond's median. The formation energy is from the elements' crystals and molecules, whose runs had their own cutoff and k-meshes, with no correction. The electrons' responses are plain r²SCAN's. The spectrum is of independent electrons on a finer mesh, with the empty bands raised by HSE06's shift. Tauc's line is fitted where α is 30,000 to 200,000 per cm, and no gap is given where it ends well below the cells' lowest transitions. The index is at 633 nm, from ε∞ in a finite field, with that spectrum's dispersion.", "check_against_measurements": {"summary": "Against measurements on dense films and bulk glasses of oxides and oxynitrides, this method's mean error, and its root-mean-square error in a change, were: density 1% low and 5% (45 cases); Young's modulus 18% low and 21% (29 cases); index 1% high and 3% (34 cases); dielectric constant κ 3% low and 37% (76 cases); Tauc gap 13% low and 23% (31 cases, and 1 with no value). Over amorphous materials of all sorts, they were 1% high and 2% for 50 bond lengths, and 1% high and 13% for 53 coordination numbers. No formation energy or thermal conductivity was compared.", "properties": {"density": {"bar": "met", "least_change_taken_as_resolved": "12%"}, "Young's modulus": {"bar": "missed, with an error in a change of 21% (23% among films), against a bar of 11% and 64% for predicting no change", "least_change_taken_as_resolved": "26%"}, "refractive index": {"bar": "missed, with an error in a change of 4.1% among films, against a bar of 3.5% and 19% for predicting no change", "least_change_taken_as_resolved": "7%"}, "dielectric constant κ": {"bar": "missed, with an error in a change of 37% (45% among films), against a bar of 15% and 90% for predicting no change", "least_change_taken_as_resolved": "57%"}, "Tauc gap": {"bar": "missed, with an error in a change of 23%, against a bar of 9% and 39% for predicting no change", "least_change_taken_as_resolved": "26%"}, "mean bond length": {"bar": "missed, with an error in a change of 2.7% among films, against a bar of 2% and 22% for predicting no change", "least_change_taken_as_resolved": "4%"}, "mean coordination number": {"bar": "missed, with an error in a change of 13% (15% among films), against a bar of 10% and 69% for predicting no change", "least_change_taken_as_resolved": "17%"}}}, "atoms_in_the_cell": {"Ba": 5, "Ge": 3, "O": 69, "Ta": 20, "Zr": 4}, "density_g_per_cm3": 6.939, "youngs_modulus_gpa": 86.481, "mean_coordination": 6.125, "mean_bond_length_angstrom": 2.171, "formation_energy_ev_per_atom": -3.066, "bulk_modulus_gpa": 71.177, "shear_modulus_gpa": 33.326, "failures": [], "structure_from_the_learned_potential": {"cubic_cell_side_angstrom": 11.437, "positions_angstrom": {"Ba": [[8.022, 5.869, 6.418], [10.898, 7.465, 9.069], [9.495, 0.517, 10.428], [2.95, 1.107, 4.444], [7.127, 10.718, 3.959]], "Ge": [[10.862, 4.578, 11.173], [5.157, 6.323, 0.139], [4.477, 4.574, 5.505]], "O": [[9.851, 2.134, 1.815], [7.707, 4.972, 8.853], [0.504, 5.967, 11.259], [8.004, 9.916, 11.295], [1.324, 4.706, 8.318], [7.355, 2.188, 8.527], [2.409, 10.423, 2.653], [8.027, 2.862, 11.04], [2.916, 10.638, 8.872], [7.474, 10.107, 6.623], [0.359, 11.05, 9.14], [6.028, 3.006, 1.581], [9.496, 11.271, 5.416], [8.2, 6.454, 3.84], [0.14, 2.996, 11.062], [9.084, 9.505, 8.861], [4.013, 8.298, 7.75], [4.866, 2.857, 5.859], [10.857, 4.808, 3.382], [5.039, 0.641, 8.112], [2.887, 3.782, 10.71], [2.86, 2.386, 8.073], [7.491, 8.521, 2.377], [9.481, 0.524, 7.768], [9.852, 7.171, 1.816], [1.961, 1.167, 10.34], [9.967, 10.018, 1.91], [7.214, 7.702, 8.186], [3.239, 10.48, 11.381], [0.876, 8.391, 1.681], [0.215, 2.241, 7.807], [1.052, 6.429, 4.821], [7.393, 0.982, 1.81], [1.912, 5.86, 2.127], [2.305, 9.021, 5.251], [10.243, 4.731, 9.517], [0.511, 10.908, 0.544], [6.064, 7.643, 10.843], [5.768, 5.457, 4.788], [3.407, 8.228, 1.266], [6.11, 9.868, 9.216], [1.226, 8.488, 7.364], [5.742, 4.84, 10.835], [4.854, 0.238, 2.893], [0.957, 3.173, 4.52], [6.363, 7.981, 5.403], [9.433, 3.323, 6.979], [4.499, 10.278, 6.2], [8.845, 7.613, 10.896], [9.497, 4.674, 0.831], [1.879, 0.042, 6.684], [9.823, 2.255, 4.543], [5.45, 10.677, 0.696], [8.087, 4.082, 2.851], [5.262, 3.503, 8.51], [1.401, 8.481, 10.571], [0.404, 0.582, 3.233], [5.081, 8.909, 3.177], [10.654, 5.732, 6.949], [0.023, 9.258, 4.117], [10.273, 8.63, 6.39], [1.186, 3.171, 2.019], [7.233, 1.537, 5.931], [5.527, 6.306, 1.83], [3.455, 6.344, 11.054], [5.418, 1.39, 10.782], [3.2, 4.518, 4.28], [3.83, 5.204, 6.988], [3.446, 1.775, 1.281]], "Ta": [[0.646, 8.17, 5.553], [10.974, 4.192, 7.87], [2.927, 9.631, 7.023], [1.453, 4.905, 3.707], [9.252, 10.141, 7.04], [4.112, 9.865, 1.917], [8.003, 2.769, 1.508], [7.454, 8.547, 9.89], [5.879, 2.024, 7.362], [1.551, 10.36, 10.528], [9.09, 1.613, 6.186], [2.016, 2.546, 0.253], [6.834, 3.738, 9.734], [8.839, 8.72, 1.161], [11.178, 2.287, 3.195], [0.479, 10.05, 2.437], [5.365, 1.267, 1.288], [9.344, 5.564, 2.634], [1.956, 7.104, 0.639], [1.534, 1.021, 8.252]], "Zr": [[5.855, 8.861, 7.07], [4.763, 11.085, 10.031], [3.214, 4.227, 8.655], [6.223, 7.133, 3.531]]}}, "structure_relaxed_by_dft": {"cubic_cell_side_angstrom": 11.277, "positions_angstrom": {"Ba": [[8.017, 5.923, 6.346], [10.692, 7.373, 9.02], [9.462, 0.471, 10.597], [2.883, 1.118, 4.249], [7.204, 10.613, 3.82]], "Ge": [[10.604, 4.454, 10.92], [4.943, 6.227, 0.033], [4.329, 4.504, 5.482]], "O": [[9.635, 2.122, 1.805], [7.694, 5.297, 8.917], [0.37, 5.848, 11.086], [7.865, 9.742, 11.221], [1.502, 4.701, 8.396], [7.496, 2.726, 7.855], [2.356, 10.177, 2.644], [7.858, 2.818, 10.693], [2.849, 10.554, 8.724], [7.575, 10.071, 6.424], [0.287, 10.919, 8.936], [5.873, 3.007, 1.42], [10.018, 0.145, 5.961], [8.091, 6.356, 3.826], [0.018, 2.866, 10.949], [9.055, 9.403, 8.941], [4.07, 8.343, 7.669], [4.715, 2.741, 5.677], [10.616, 4.572, 3.333], [5.169, 0.599, 7.938], [2.781, 3.673, 10.794], [2.872, 2.417, 8.231], [7.315, 8.317, 2.346], [8.964, 0.66, 8.056], [9.784, 7.026, 1.821], [1.84, 1.085, 10.257], [9.744, 9.861, 2.057], [7.198, 7.724, 7.98], [3.144, 10.28, 11.226], [0.848, 8.186, 1.677], [0.216, 2.291, 7.633], [1.076, 6.216, 4.607], [7.269, 0.99, 1.641], [1.942, 5.627, 1.978], [2.282, 8.598, 5.224], [10.167, 4.609, 9.187], [0.427, 10.642, 0.579], [5.881, 7.521, 10.586], [5.661, 5.357, 4.795], [3.416, 7.981, 1.094], [6.129, 9.805, 9.064], [1.217, 8.413, 7.375], [5.362, 4.75, 10.337], [4.854, 0.123, 2.827], [0.826, 3.046, 4.597], [6.312, 7.935, 5.27], [9.559, 3.634, 6.592], [4.44, 10.204, 5.927], [8.667, 7.419, 10.802], [9.198, 4.583, 0.731], [1.953, 0.103, 6.544], [9.433, 2.058, 4.527], [5.38, 10.487, 0.602], [7.821, 4.045, 2.787], [5.27, 3.443, 8.246], [1.336, 8.326, 10.397], [0.292, 0.474, 3.248], [4.907, 8.642, 3.11], [10.976, 5.989, 6.742], [0.008, 8.933, 4.172], [10.088, 8.514, 6.44], [1.11, 3.057, 2.119], [7.232, 1.399, 5.791], [5.441, 6.081, 1.692], [3.286, 6.184, 10.606], [5.156, 1.397, 10.576], [3.147, 4.297, 4.192], [3.735, 5.124, 6.978], [3.321, 1.632, 1.398]], "Ta": [[0.551, 7.8, 5.664], [11.138, 4.283, 7.602], [2.875, 9.511, 6.804], [1.417, 4.694, 3.561], [9.251, 10.119, 7.161], [4.038, 9.668, 1.843], [7.83, 2.821, 1.37], [7.344, 8.42, 9.749], [5.843, 1.995, 7.036], [1.458, 10.207, 10.35], [9.009, 1.791, 6.473], [1.879, 2.412, 0.382], [6.841, 3.848, 9.412], [8.7, 8.531, 1.19], [10.833, 2.19, 3.328], [0.414, 9.822, 2.545], [5.258, 1.218, 1.219], [9.166, 5.443, 2.595], [1.858, 6.954, 0.585], [1.587, 1.064, 8.143]], "Zr": [[5.851, 8.935, 6.887], [4.66, 10.9, 9.831], [3.434, 4.34, 8.882], [6.058, 6.951, 3.471]]}}, "run_times": ["melt and quench on the learned potential PET-MAD-S 1.6 (with VASP's single points, to correct its pressure), 6 runs (101 to 104 atoms): 5,931 to 10,053 s each on 4 vCPUs (AMD EPYC).", "r²SCAN+rVV10 relaxation in VASP, 6 runs (101 to 104 atoms): 1,567 to 2,569 s each on 16 vCPUs (AMD EPYC, Intel Xeon).", "r²SCAN response to a field in VASP, 4 runs (101 to 102 atoms): 2,487 to 4,375 s each on 16 vCPUs (AMD EPYC).", "r²SCAN response to a field in VASP (again, by damped steps, as the Born charges had missed their sum rule) (101 atoms): 4,901 s on 16 vCPUs (AMD EPYC).", "r²SCAN+rVV10 force constants in VASP, 4 runs (101 to 102 atoms): 955 to 1,382 s each on 16 vCPUs (AMD EPYC, Intel Xeon).", "r²SCAN+rVV10 elastic constants in VASP, 6 runs (101 to 104 atoms): 1,592 to 2,926 s each on 16 vCPUs (AMD EPYC).", "HSE06 levels in VASP, 4 runs (101 to 102 atoms): 338 to 376 s each on 16 vCPUs (AMD EPYC).", "r²SCAN optical spectrum in VASP, 4 runs (101 to 102 atoms): 974 to 1,413 s each on 16 vCPUs (AMD EPYC)."]}